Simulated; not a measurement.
{"formula": "ZnInGaSeS3", "space_group": "P1", "property": "Raman spectrum", "method": {"name": "harmonic modes at Γ, from force constants, Born charges and Raman tensors by perturbation theory in r²SCAN, with Placzek's formula for a powder's areas at 532 nm and 300 K, off resonance", "program": "The DFT code, with our own scripts for the modes, their symmetries and their areas", "known_error": "In our tests on 40 insulators, half of 110 measured Raman lines were met within 1.4%, and nine in ten within 7%; the line of largest area was the one that is measured strongest in 8 of 10 crystals (whose spectra we took from memory), and no efficiency was set against a measured one."}, "notes": ["Strongest means of largest area. Widths aren't calculated, and a narrow line may stand taller.", "Only a few kinds of bond are examined in naming a mode's motion, so it may also stretch others.", "The remaining notes are on the crystal's structure and ground state.", "The gap in r²SCAN is typically 20 to 30% too narrow, by our tests."], "caution": "Some of these results are doubtful; see the notes after them.", "values": {"lines_allowed_by_symmetry": 18, "strongest_line_cm-1": 187, "strongest_line_percent_of_area": 26, "strongest_line_efficiency_1e-9_per_cm_per_sr": 730, "total_efficiency_1e-9_per_cm_per_sr": 2800, "lines": [{"frequency_cm-1": 83, "symmetry": "A", "area_percent_of_strongest": 28, "kinetic_energy_and_motion": "Se 34%, In 29%, Zn 16%"}, {"frequency_cm-1": 88, "symmetry": "A", "area_percent_of_strongest": 13, "kinetic_energy_and_motion": "In 41%, Zn 38%"}, {"frequency_cm-1": 96, "symmetry": "A", "area_percent_of_strongest": 29, "kinetic_energy_and_motion": "S 36%, In 28%, Ga 26%"}, {"frequency_cm-1": 108, "symmetry": "A", "area_percent_of_strongest": 3, "kinetic_energy_and_motion": "Zn 37%, Ga 21%, Se 18%"}, {"frequency_cm-1": 115, "symmetry": "A", "area_percent_of_strongest": 6, "kinetic_energy_and_motion": "Zn 46%, In 22%, S 18%"}, {"frequency_cm-1": 150, "symmetry": "A", "area_percent_of_strongest": 27, "kinetic_energy_and_motion": "Ga 45%, S 31%, Se 17%"}, {"frequency_cm-1": 187, "symmetry": "A", "area_percent_of_strongest": 100, "kinetic_energy_and_motion": "S 36%, Se 28%, Zn 20%"}, {"frequency_cm-1": 208, "symmetry": "A", "area_percent_of_strongest": 76, "kinetic_energy_and_motion": "Se 51%, S 24%, Zn 19%"}, {"frequency_cm-1": 215, "symmetry": "A", "area_percent_of_strongest": 15, "kinetic_energy_and_motion": "Se 50%, In 25%, S 18%"}, {"frequency_cm-1": 243, "symmetry": "A", "area_percent_of_strongest": 6, "kinetic_energy_and_motion": "S 41%, Zn 22%, Ga 18%"}, {"frequency_cm-1": 246, "symmetry": "A", "area_percent_of_strongest": 8, "kinetic_energy_and_motion": "S 48%, Zn 18%, Ga 18%"}, {"frequency_cm-1": 249, "symmetry": "A", "area_percent_of_strongest": 9, "kinetic_energy_and_motion": "S 42%, Ga 25%"}, {"frequency_cm-1": 298, "symmetry": "A", "area_percent_of_strongest": 10, "kinetic_energy_and_motion": "S 77%"}, {"frequency_cm-1": 301, "symmetry": "A", "area_percent_of_strongest": 37, "kinetic_energy_and_motion": "S 89%"}, {"frequency_cm-1": 327, "symmetry": "A", "area_percent_of_strongest": 5, "kinetic_energy_and_motion": "S 86%; stretches Ga–S"}, {"frequency_cm-1": 331, "symmetry": "A", "area_percent_of_strongest": 13, "kinetic_energy_and_motion": "S 87%"}, {"frequency_cm-1": 344, "symmetry": "A", "area_percent_of_strongest": 3, "kinetic_energy_and_motion": "S 79%, Ga 20%; stretches Ga–S"}, {"frequency_cm-1": 345, "symmetry": "A", "area_percent_of_strongest": 1, "kinetic_energy_and_motion": "S 87%; stretches Ga–S"}], "optical_modes_by_where_symmetry_allows_them": {"Raman and infrared": "18A"}, "mean_electronic_permittivity": 5.73}, "structure": {"cell": {"a": 5.581, "b": 5.582, "c": 6.551, "alpha": 114.32, "beta": 114.32, "gamma": 90.82}, "sites": [["Zn", "1a", 0, 0, 0], ["In", "1a", 0.4949, 0.5093, 0.0043], ["Ga", "1a", 0.2546, 0.7648, 0.5099], ["Se", "1a", 0.8902, 0.3761, 0.2872], ["S", "1a", 0.1104, 0.1101, 0.7368], ["S", "1a", 0.367, 0.8976, 0.2684], ["S", "1a", 0.6203, 0.6408, 0.7368]], "relaxed_in": "r²SCAN", "starting_structure": "a calculated one from the Open Quantum Materials Database"}, "ground_state": {"method": "r²SCAN", "program": "dft", "energy_above_hull_meV_per_atom": 12, "magnetic_order": "none"}, "notes_on_the_results": {"notes": ["The line at 208 cm⁻¹ is 76% as strong as the strongest, so the calculation's error could make them change places.", "In the vibration at 187 cm⁻¹, with the largest move of an atom taken as 0.1 Å, the first-order changes of length include 0.00 to +0.03 Å for Ga–S (2.28 to 2.29 Å long), 0.00 to +0.02 Å for Zn–S (2.34 to 2.35 Å long), +0.05 Å for Ga–Se (2.41 Å long), +0.14 Å for Zn–Se (2.46 Å long), +0.01 to +0.02 Å for In–S (2.48 to 2.49 Å long) and +0.04 Å for In–Se (2.58 Å long).", "For the three strongest lines, the sites with at least 15% of the kinetic energy are: Se (28%), Zn (20%), S1 (17%) and S3 (16%) in the A line at 187 cm⁻¹; Se (51%) and Zn (19%) in the A line at 208 cm⁻¹; S2 (64%) in the A line at 301 cm⁻¹. An element's sites are numbered in the structure's order.", "With a least direct gap of only 2.21 eV in r²SCAN, the Raman strengths are rough, and in our test a gap of 1.2 eV gave ZnO the wrong strongest line. They grow fast as a gap narrows, so any error in the gap shows in them, and a laser of 2.33 eV that is near the real gap, or above it, gives other strengths, by resonance.", "Polar modes are given at their transverse frequencies, with only the Raman area that is scattered within about 15 cm⁻¹ of those. Their longitudinal and oblique waves scatter at other frequencies, up to 369 cm⁻¹, and are left out of the lines, the total and the shares.", "A separate calculation of its harmonic spectrum, by frozen waves, found no imaginary mode at its own wavevectors."]}, "run_times": {"this_property": ["r²SCAN DFPT Γ-point phonons, permittivity and Born charges with their ground state (7 atoms, 100 k-points, further k-points of its own for the field's response): 52 s on 16 vCPUs (AMD EPYC).", "r²SCAN DFPT Raman tensors and χ⁽²⁾ with their ground state (7 atoms, 4×4×4 k-mesh, 294-point k-mesh for the density and further k-points of its own for the field's response): 7.9 min on 16 vCPUs (AMD EPYC).", "Together these used 2.3 vCPU-hours."]}}